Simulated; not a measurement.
{"property": "core-level binding energies and their shifts (XPS)", "surface": "bare NiAl(110)", "species": "MoCl5 (molybdenum pentachloride), adsorbed whole. Its Mo is bonded to 1 Ni of the surface; 4 of its Cl are each bonded to 1 Al of the surface.", "structure_from": "r²SCAN+rVV10 in our DFT code relaxed it, after a search with a learned potential. It's the lowest structure found in which the adsorbate stays whole, and its reactions, which may lead lower, weren't searched for. In that functional it lies at -3.66 eV from the clean slab and the free adsorbate.", "series": ["Core levels after adsorption of compounds of Mo on bare NiAl(110), changing the ligands", "Core levels after adsorption of the compounds MCl5 on bare NiAl(110), changing the central atom M", "Core levels after adsorption of MoCl5 on bare silicides and aluminides, changing the compound"], "slab": "The slab was cut from the bulk crystal, with 4 atomic layers. The lowest 2 are held at the bulk's places. Here its cell has 32 Ni, 32 Al, Mo and 5 Cl in all, on 0.92 nm², which makes 1.08 of the added species per nm².", "definition": "A binding energy is the energy that takes one electron out of that atom's core shell, with the other electrons relaxed and the nuclei held, as in the main line of an X-ray photoelectron spectrum (XPS). It counts from the Fermi level. For a shift from a gas, the clean face's work function is added. A shift is this line less the other, so that a positive one is a higher binding energy. Its initial-state part is the change in the depth of the shell's Kohn–Sham level without a hole, and its final-state part is the rest, which is negative where the hole is better screened. Satellites, multiplets and vibrations are left out.", "method": "Plane-wave PAW DFT in VASP 6.6.1, in r²SCAN, RPBE and PBEsol, all on that one structure, with a cutoff of 450 eV, real-space projectors, Gaussian smearing of 0.15 eV, a Γ-centred 3×3 mesh, and the Coulomb kernel cut off across the vacuum. The PAW files are Ni, Al_GW, Mo_sv and Cl_GW. Each energy is the difference of two self-consistent total energies, with and without the hole (ΔSCF). The hole is spherical and has no spin, and the rest of the core is frozen. The runs are spin-polarised, with a free moment. The electron goes to the Fermi level. Our own classical correction, for a charge and its mirror image with the calculated dipole, takes out the repulsion of the hole's periodic images. Where a run lost the species' moment, it was started again with a moment held at first and then freed, and the lower state is used, unless that start failed or strongly magnetised the slab. Charges are Bader's, from critic2, and count the hole's own. They're only a rough guide to a shift, since a hole makes its atom's basin swell, and the border between two atoms of one element moves easily. So a species' gain of Bader electrons overstates what the hole draws from the slab, most of all where its atom is bonded to the surface. A bond here is a distance within about 0.4 Å of the sum of two covalent radii.", "scale": "The calculation gives only differences, so each functional is made to match one measured line of each element, which no shift depends on: Mo 3d5/2 at 227.9 eV from the Fermi level in molybdenum (as given by the X-Ray Data Booklet); Cl 2p3/2 at 207.39 eV in HCl gas (as given by Beach, 1985); Ni 2p3/2 at 852.8 eV from the Fermi level in NiAl (as given by Hsu et al., 1988); Al 2p3/2 at 72.7 eV from the Fermi level in aluminium (as given by Preobrajenski et al., 2021).", "known_errors": "Our lab check was on faces of metals, clean and with atoms or small molecules. r²SCAN missed 19 measured shifts of the substrate's own top atoms by 0.07 eV on average, or 20% of their mean size (RPBE by 0.06 eV and PBEsol by 0.06 eV), and by 0.1 at most, and had the right sign in 15 of the 15 of 0.2 eV or more. It missed 34 binding energies by 0.20 eV on average, or 0.05% (RPBE by 0.26 eV and PBEsol by 0.27 eV), and by 0.7 at most. In a change of those from one species or surface to another it missed by 0.29 eV, or 23% of the changes' mean size. That met our own marks. It had no case like this one, with such a species on this sort of substrate, so these values' errors may be larger. A transition metal's own line in a compound is less sure: r²SCAN missed 6 measured shifts of Ti, Cr, Fe and Co between gases by 0.45 eV on average, or 18% (HSE06 by 0.30 eV). The scale of Mo and Al is set in a metallic crystal, and carries over to other materials less well. On such scales r²SCAN's binding energies of gases were off from measurements by -0.1 to +0.1 eV for Sn, -1.2 to -0.3 eV for Ti, -1.1 to -0.3 eV for Cr, +0.3 to +0.4 eV for Fe and +0.2 to +0.9 eV for Co (at most 0.3%), and no other element was tested. A distance between such a line and another element's has that error too, and shifts between like compounds should be surer. On the molecules by which we chose the PAW files, r²SCAN's shifts differed on average from those of all-electron PySCF, whose whole core relaxes, by 0.17 eV for Mo (3%; 4 molecules; 0.04 eV in the final-state part alone), 0.09 eV for Cl (3%; 7 molecules; 0.03 eV in the final-state part alone), 0.08 eV for Ni (8%; 3 molecules; 0.23 eV in the final-state part alone) and 0.15 eV for Al (6%; 6 molecules; 0.09 eV in the final-state part alone). In tests on Al, Cu or Ru, a line moved by 0.02 eV on average and 0.07 at most with the holes twice as far apart, at the same coverage (6 holes, in PBEsol); by 0.01 eV on average and 0.02 at most with a finer k-mesh (6 holes, in PBEsol); by 0.04 eV on average and 0.14 at most with a cutoff of 600 eV and exact projectors (6 holes, in r²SCAN). At the top of a tall species the holes' distance moved one by 0.11 eV. No thicker slab of a metal was tested. No shift of a surface species from a free molecule was checked against measurements, and such a one also has the error of the face's vacuum level. The lines are for this coverage, and include the field of the species in the other cells. In three PBEsol tests outside metals, a quarter of the coverage moved a line by 0.14 to 0.37 eV, or 14 to 27% of the species' change to the vacuum level. A line also depends on its structure: bonds 0.02 Å shorter moved one molecule's Hf 4f by 0.22 eV.", "substrate": {"about": "Its own lines are of a hole in a supercell of 128 atoms of the bulk crystal, at the slab's calculated lattice. The scales' crystals have lattices of their own, so even a pure metal's line can differ a little from the one that sets its scale.", "binding_energy_eV": {"Ni 2p3/2": {"r²SCAN": 852.87, "RPBE": 852.87, "PBEsol": 852.87}, "Al 2p3/2": {"r²SCAN": 72.42, "RPBE": 72.48, "PBEsol": 72.46}}, "clean_face's_work_function_eV": {"r²SCAN": 4.83, "RPBE": 4.62, "PBEsol": 4.81}, "work_function_with_the_species_in_r²SCAN_eV": 6.05}, "lines": [{"line": "Mo 3d5/2", "atom": "Mo1", "which_is": "Mo in MoCl5, bonded to 5 Cl, and to Ni of the surface", "atoms_like_it_with_itself": 1, "bond_lengths_ang": {"Cl": [2.34, 2.49, 2.49, 2.49, 2.49], "surface Ni": [2.61]}, "height_over_the_clean_face's_outermost_heavy_atom_ang": 2.4, "doubt": "The atom has a moment, so its measured line is split by the hole's spin, and this is only about the mean of those parts.", "binding_energy_eV": {"r²SCAN": 228.61, "RPBE": 228.47, "PBEsol": 228.42}, "shifts": [{"from": "free Mo(CO)6's Mo bonded to 6 C", "eV": {"r²SCAN": -1.41, "RPBE": -1.62, "PBEsol": -1.56}, "initial-state_part_in_r²SCAN_eV": 1.01, "final-state_part_in_r²SCAN_eV": -2.42}], "in_r²SCAN": {"bader_charge_without_and_with_the_hole_e": [1.5, 1.23], "species'_gain_of_bader_electrons_with_the_hole": 1.02, "moment_without_and_with_the_hole_muB": [2.21, 2.04], "correction_for_the_hole's_images_already_included_eV": 0.0}}, {"line": "Cl 2p3/2", "atom": "Cl2", "which_is": "Cl in MoCl5, bonded to Mo, and to Al of the surface", "atoms_like_it_with_itself": 4, "bond_lengths_ang": {"Mo": [2.49], "surface Al": [2.3]}, "height_over_the_clean_face's_outermost_heavy_atom_ang": 2.4, "binding_energy_eV": {"r²SCAN": 198.49, "RPBE": 198.58, "PBEsol": 198.64}, "shifts": [{"from": "free HCl's Cl bonded to H", "eV": {"r²SCAN": -4.07, "RPBE": -4.19, "PBEsol": -3.94}, "initial-state_part_in_r²SCAN_eV": -0.12, "final-state_part_in_r²SCAN_eV": -3.95}], "in_r²SCAN": {"bader_charge_without_and_with_the_hole_e": [-0.72, -0.09], "species'_gain_of_bader_electrons_with_the_hole": 0.52, "correction_for_the_hole's_images_already_included_eV": -0.02}}, {"line": "Cl 2p3/2", "atom": "Cl3", "which_is": "Cl in MoCl5, bonded to Mo", "atoms_like_it_with_itself": 1, "bond_lengths_ang": {"Mo": [2.34]}, "height_over_the_clean_face's_outermost_heavy_atom_ang": 4.7, "doubt": "The hole draws much of an electron from the slab, although it lies over 4 Å above the surface. That state may be weak in a spectrum, whose main line would then lie higher.", "binding_energy_eV": {"r²SCAN": 196.9, "RPBE": 197.1, "PBEsol": 197.19}, "shifts": [{"from": "free HCl's Cl bonded to H", "eV": {"r²SCAN": -5.67, "RPBE": -5.67, "PBEsol": -5.39}, "initial-state_part_in_r²SCAN_eV": -1.75, "final-state_part_in_r²SCAN_eV": -3.92}], "in_r²SCAN": {"bader_charge_without_and_with_the_hole_e": [-0.52, 0.02], "species'_gain_of_bader_electrons_with_the_hole": 0.75, "correction_for_the_hole's_images_already_included_eV": -0.16}}, {"line": "Ni 2p3/2", "atom": "Ni4", "which_is": "surface Ni bonded to 6 Al and 4 Ni, and to Mo of the species", "atoms_like_it_with_itself": 1, "bond_lengths_ang": {"Al": [2.35, 2.35, 2.5, 2.5, 2.5, 2.5], "Ni": [2.72, 2.72, 2.93, 2.93], "species Mo": [2.61]}, "height_over_the_clean_face's_outermost_heavy_atom_ang": -0.3, "binding_energy_eV": {"r²SCAN": 852.9, "RPBE": 852.9, "PBEsol": 852.9}, "shifts": [{"from": "the substrate's own line", "eV": {"r²SCAN": 0.03, "RPBE": 0.02, "PBEsol": 0.03}, "initial-state_part_in_r²SCAN_eV": -0.02, "final-state_part_in_r²SCAN_eV": 0.05}], "in_r²SCAN": {"bader_charge_without_and_with_the_hole_e": [-2.05, -1.33], "moment_without_and_with_the_hole_muB": [0.11, 0.02], "correction_for_the_hole's_images_already_included_eV": 0.0}}, {"line": "Al 2p3/2", "atom": "Al5", "which_is": "surface Al bonded to 6 Ni and 2 Al, and to Cl of the species", "atoms_like_it_with_itself": 4, "bond_lengths_ang": {"Ni": [2.5, 2.5, 2.51, 2.55, 2.64, 2.66], "Al": [2.86, 2.91], "species Cl": [2.3]}, "height_over_the_clean_face's_outermost_heavy_atom_ang": 0.2, "binding_energy_eV": {"r²SCAN": 72.8, "RPBE": 72.85, "PBEsol": 72.84}, "shifts": [{"from": "the substrate's own line", "eV": {"r²SCAN": 0.37, "RPBE": 0.37, "PBEsol": 0.38}, "initial-state_part_in_r²SCAN_eV": 0.44, "final-state_part_in_r²SCAN_eV": -0.07}], "in_r²SCAN": {"bader_charge_without_and_with_the_hole_e": [1.77, 0.36], "correction_for_the_hole's_images_already_included_eV": 0.0}}], "agreement_of_the_functionals": {"shifts_whose_sign_they_agree_on": 4, "shifts_whose_sign_they_disagree_on": 0, "other_shifts_within_0.1_eV_of_zero_in_one_or_more": 1, "their_mean_span": "0.15 eV, or 7% of the shifts' mean size"}, "clean_face's_top_atoms'_binding_energies_in_r²SCAN_eV": ["Al bonded to 6 Ni and 4 Al, 0.0 Å deep: 72.25", "Ni bonded to 6 Al and 4 Ni, 0.2 Å deep: 852.50", "Al bonded to 8 Ni and 6 Al, 2.1 Å deep: 72.27", "Ni bonded to 8 Al and 6 Ni, 2.1 Å deep: 852.83"], "structure": {"about": "In Å, with z along the outward normal. The atoms with lines are numbered, and the rest of the species and the slab's nearest atoms follow.", "cell_ang": [[11.43, 0.0, 0.0], [-5.715, 8.082, 0.0], [0.0, 0.0, 21.0]], "atoms": ["Mo1 0.00 0.00 0.00", "Cl2 1.70 1.81 0.08", "Cl3 0.00 0.00 2.34", "Ni4 0.00 0.00 -2.61", "Al5 -1.43 2.01 -2.20", "Cl 1.73 -1.78 0.07", "Cl -1.70 -1.81 0.08", "Cl -1.73 1.78 0.07", "Al -1.43 -2.01 -2.19", "Al 1.43 -2.01 -2.20", "Al 1.43 2.01 -2.19", "Al -1.45 0.00 -4.47", "Al 1.45 0.00 -4.47", "Ni 0.00 4.02 -2.60", "Ni -2.86 4.04 -2.60", "Ni -2.93 0.00 -2.61", "Ni -2.84 2.02 -4.43", "Ni 0.00 2.01 -4.43", "Ni 0.00 -2.02 -4.43", "Al -4.33 2.04 -2.38", "Ni 2.93 0.00 -2.61", "Al -1.43 4.04 -4.48", "Al -1.38 6.04 -2.38"]}, "run_times": ["the ground state of a slab in VASP, in PBEsol and then RPBE and then r²SCAN (70 atoms): 3,961 s on 16 vCPUs (AMD EPYC).", "the ground state of a slab in VASP, in r²SCAN and then RPBE and then PBEsol (70 atoms): 1,452 s on 16 vCPUs (AMD EPYC).", "a core hole of a slab in VASP, in PBEsol and then RPBE and then r²SCAN, 5 runs (70 atoms): 2,665 to 4,043 s each on 16 vCPUs (AMD EPYC)."]}